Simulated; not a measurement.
{"formula": "La2GaAl7", "space_group": "P4mm", "property": "relaxed structure and formation energy", "method": {"name": "r²SCAN", "program": "dft", "known_error": "On alloys and other crystals with few anions or none in our tests, it missed measured formation enthalpies by 0.05 eV per atom and volumes by 1.5% on average. Its competing phases and elements may have used any of our builds. Put on one zero, their energies agreed within 0.13 meV per atom in nine of ten, but about one magnetic run in fifty ended in another state."}, "notes": ["A learned potential took the relaxation's first steps, and DFT finished it. No distortion of lower symmetry was looked for, except any that an order of spins or orbitals brings, so the crystal may be unstable against one.", "The hull is built from a list of measured and predicted phases of these elements, in the same method. Most of those were relaxed by a learned potential and then loosely by DFT, which in a few left the potential's cell as it was.", "The states at the Fermi level are averaged over about 0.1 eV.", "A label such as La1 counts that element's sites, in the structure's order.", "The formation energy is relative to double hcp La, α-Ga and fcc Al.", "Our list of phases has no other structure of this formula, so none was compared."], "structure": {"cell": {"a": 4.341, "c": 11.119}, "sites": [["La", "1a", 0, 0, 0], ["La", "1b", 0.5, 0.5, 0.4968], ["Ga", "1a", 0, 0, 0.6125], ["Al", "1a", 0, 0, 0.3848], ["Al", "1b", 0.5, 0.5, 0.1123], ["Al", "1b", 0.5, 0.5, 0.8812], ["Al", "2c", 0.5, 0, 0.2487], ["Al", "2c", 0.5, 0, 0.7457]], "relaxed_in": "r²SCAN", "before_relaxation": {"source": "a guess, made by putting other elements into another crystal's structure, and relaxing or resizing it with learned potentials", "space_group": "P4mm", "cell": {"a": 4.376, "c": 10.822}, "sites": [["La", "1a", 0, 0, 0], ["La", "1b", 0.5, 0.5, 0.4976], ["Ga", "1a", 0, 0, 0.6128], ["Al", "1a", 0, 0, 0.383], ["Al", "1b", 0.5, 0.5, 0.1143], ["Al", "1b", 0.5, 0.5, 0.8789], ["Al", "2c", 0.5, 0, 0.2492], ["Al", "2c", 0.5, 0, 0.746]]}}, "values": {"formation_energy_eV_per_atom": -0.425, "energy_above_hull_meV_per_atom": 3, "cohesive_energy_eV_per_atom": 4.01, "band_gap_eV": 0.0, "states_at_fermi_level_per_eV_per_atom": 0.49, "unenhanced_sommerfeld_coefficient_mJ_per_K2_per_mol_of_atoms": 1.16, "density_g_per_cm3": 4.25, "volume_Å3_per_atom": 20.95, "magnetic_order": "none", "dimensions_of_bonding": 3, "is_polar": true, "nearest_neighbours_Å": {"Ga–Al": 2.53, "Al–Al": 2.57, "La–Al": 3.31}, "neighbours": {"La1": "16 Al at 3.31 to 3.56 Å", "La2": "12 Al (4 at 3.31, 4 at 3.51 and 4 at 3.52 Å) and 4 Ga at 3.33 Å", "Ga": "5 Al (1 at 2.53 and 4 at 2.63 Å) and 4 La at 3.33 Å", "Al1": "1 Ga at 2.53 Å, 4 Al at 2.65 Å and 4 La at 3.31 Å", "Al2 and Al3": "5 Al at 2.57 to 2.65 Å and 4 La at 3.31 to 3.34 Å", "Al4": "8 Al (4 at 2.65 and 4 at 3.07 Å) and 4 La (2 at 3.51 and 2 at 3.52 Å) [distorted cuboctahedron]", "Al5": "2 Ga at 2.63 Å, 6 Al (2 at 2.64 and 4 at 3.07 Å) and 4 La (2 at 3.52 and 2 at 3.56 Å) [distorted cuboctahedron]"}, "lowest_mixture_of_other_formulas": [{"formula": "LaGaAl3", "space_group": "I4mm", "share_of_atoms": 0.5, "formation_energy_eV_per_atom": -0.469, "structure_is_from": "Alexandria"}, {"formula": "La3Al11", "space_group": "Immm", "share_of_atoms": 0.467, "formation_energy_eV_per_atom": -0.414, "structure_is_from": "the Materials Project"}, {"formula": "Al", "share_of_atoms": 0.033}], "energy_above_that_mixture_meV_per_atom": 3}, "notes_on_the_results": {"notes": ["The relaxed crystal is itself among the listed phases, one built by analogy with a form of La₂CuAl₇.", "No lower state came from starting with parallel or opposed spins."]}, "run_times": {"relaxation_and_ground_state": ["The learned potential PET-MAD, first guess at the structure, which DFT may not use (10 atoms): 13 s on 4 vCPUs (Intel Xeon).", "r²SCAN single point, 8 runs: from 6 s (10 atoms, 144 k-points, light settings) to 26 s (20 atoms, 72 k-points, spin-polarised, light settings) on 4 vCPUs (AMD EPYC), summing to 2.2 min.", "r²SCAN single point, 2 runs (20 atoms, 72 k-points, spin-polarised, light settings): 11 to 12 s each on 16 vCPUs (AMD EPYC).", "r²SCAN relaxation (10 atoms, 196 k-points, 5 steps): 11 s on 16 vCPUs (AMD EPYC).", "r²SCAN single point with band energies (10 atoms, 256 k-points, bands at 121 k-points): 9 s on 16 vCPUs (AMD EPYC).", "Together these used 21 vCPU-minutes."]}}